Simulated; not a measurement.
{"formula": "Sc2Pd3Sn", "space_group": "P-3m1", "property": "relaxed structure and formation energy", "method": {"name": "r²SCAN", "program": "dft", "known_error": "On alloys and other crystals with few anions or none in our tests, it missed measured formation enthalpies by 0.05 eV per atom and volumes by 1.5% on average. Its competing phases and elements may have used any of our builds. Put on one zero, their energies agreed within 0.13 meV per atom in nine of ten, but about one magnetic run in fifty ended in another state."}, "notes": ["A learned potential took the relaxation's first steps, and DFT finished it. No distortion of lower symmetry was looked for, except any that an order of spins or orbitals brings, so the crystal may be unstable against one.", "The values with spin–orbit coupling rest on a further run, with no atom moved. All the others leave it out.", "The hull is built from a list of measured and predicted phases of these elements, in the same method. Most of those were relaxed by a learned potential and then loosely by DFT, which in a few left the potential's cell as it was.", "In our tests the cohesive energies of 22 transition metals missed by 0.4 eV per atom on average, and a compound carries its elements' errors in proportion.", "The states at the Fermi level are averaged over about 0.1 eV.", "A label such as Sc1 counts that element's sites, in the structure's order.", "The formation energy is relative to hcp Sc (ferromagnetic in r²SCAN, unlike the real metal; the moments lower that metal by about 40 meV per Sc atom), fcc Pd (ferromagnetic in r²SCAN, unlike the real metal; the moments lower that metal by about 10 meV per Pd atom) and grey Sn.", "Our list of phases has no other structure of this formula, so none was compared.", "r²SCAN puts grey tin, the reference for Sn, about 0.1 eV per atom too far below white tin, the metal (against the real difference in Mehl et al., arXiv:2010.07168). So a metal's formation energy can be about 0.1 eV too high for each Sn atom, as our fit to measured intermetallics also finds, with a wide scatter. That changes its energy above the hull only where elemental Sn is a competing phase."], "structure": {"cell": {"a": 4.621, "c": 11.443}, "sites": [["Sc", "1a", 0, 0, 0], ["Sc", "1b", 0, 0, 0.5], ["Sc", "2d", "1/3", "2/3", 0.1721], ["Pd", "2c", 0, 0, 0.2463], ["Pd", "2d", "1/3", "2/3", 0.4219], ["Pd", "2d", "1/3", "2/3", 0.9231], ["Sn", "2d", "1/3", "2/3", 0.6686]], "relaxed_in": "r²SCAN", "before_relaxation": {"source": "a calculated one from the Alexandria database", "space_group": "P-3m1", "cell": {"a": 4.65, "c": 11.512}, "sites": [["Sc", "1a", 0, 0, 0], ["Sc", "1b", 0, 0, 0.5], ["Sc", "2d", "1/3", "2/3", 0.1712], ["Pd", "2c", 0, 0, 0.2469], ["Pd", "2d", "1/3", "2/3", 0.4207], ["Pd", "2d", "1/3", "2/3", 0.9234], ["Sn", "2d", "1/3", "2/3", 0.6685]]}}, "values": {"formation_energy_eV_per_atom": -0.89, "energy_above_hull_meV_per_atom": 10, "cohesive_energy_eV_per_atom": 4.83, "band_gap_eV": 0.0, "states_at_fermi_level_per_eV_per_atom": 0.48, "unenhanced_sommerfeld_coefficient_mJ_per_K2_per_mol_of_atoms": 1.13, "density_g_per_cm3": 8.29, "volume_Å3_per_atom": 17.63, "magnetic_order": "none", "formation_energy_with_spin_orbit_eV_per_atom": -0.886, "band_gap_with_spin_orbit_eV": 0.0, "states_at_fermi_level_with_spin_orbit_per_eV_per_atom": 0.48, "dimensions_of_bonding": 3, "is_polar": false, "nearest_neighbours_Å": {"Sc–Pd": 2.8, "Pd–Sn": 2.82}, "neighbours": {"Sc1": "8 Pd (6 at 2.81 and 2 at 2.82 Å) and 6 Sc at 3.32 Å", "Sc2": "8 Pd (6 at 2.81 and 2 at 2.90 Å) and 6 Sn at 3.29 Å", "Sc3": "8 Pd at 2.80 to 2.88 Å, 3 Sn at 3.23 Å and 3 Sc at 3.32 Å", "Pd1": "5 Sc (3 at 2.80, 1 at 2.82 and 1 at 2.90 Å), 3 Sn at 2.84 Å and 6 Pd (3 at 3.30 and 3 at 3.34 Å)", "Pd2": "4 Sc (3 at 2.81 and 1 at 2.86 Å), 4 Sn (1 at 2.82 and 3 at 2.86 Å) and 6 Pd (3 at 3.21 and 3 at 3.34 Å)", "Pd3": "7 Sc (3 at 2.81, 1 at 2.85 and 3 at 2.88 Å), 1 Sn at 2.91 Å and 6 Pd (3 at 3.20 and 3 at 3.30 Å)", "Sn": "8 Pd at 2.82 to 2.91 Å and 6 Sc (3 at 3.23 and 3 at 3.29 Å)"}, "lowest_mixture_of_other_formulas": [{"formula": "ScPd2Sn", "space_group": "Fm-3m", "share_of_atoms": 0.4, "formation_energy_eV_per_atom": -0.888, "structure_is_from": "the Materials Project"}, {"formula": "Sc2Pd2Sn", "space_group": "P4/mbm", "share_of_atoms": 0.333, "formation_energy_eV_per_atom": -0.9, "structure_is_by_analogy": true}, {"formula": "Sc3Pd5", "space_group": "Cmcm", "share_of_atoms": 0.267, "formation_energy_eV_per_atom": -0.917, "structure_is_from": "OQMD"}], "energy_above_that_mixture_meV_per_atom": 10}, "notes_on_the_results": {"notes": ["The relaxed crystal is itself among the listed phases, one from Alexandria.", "No lower state came from starting with parallel or opposed spins."]}, "run_times": {"relaxation_and_ground_state": ["The learned potential PET-MAD, first guess at the structure, which DFT may not use (12 atoms): 14 s on 4 vCPUs (AMD EPYC).", "r²SCAN single point, 9 runs (12 atoms): from 10 s (192 k-points, light settings) to 28 s (540 k-points) on 4 vCPUs (AMD EPYC), summing to 2.6 min.", "r²SCAN single point, 2 runs (24 atoms, 96 k-points, spin-polarised, light settings): 22 to 27 s each on 16 vCPUs (AMD EPYC).", "r²SCAN relaxation (12 atoms, 243 k-points, 5 steps): 11 s on 16 vCPUs (AMD EPYC).", "r²SCAN single point with band energies (12 atoms, 243 k-points, bands at 139 k-points): 13 s on 16 vCPUs (AMD EPYC).", "r²SCAN single point with density of states (12 atoms, 144 k-points, 1,152-point k-mesh for the density of states): 10 s on 16 vCPUs (AMD EPYC).", "r²SCAN+SOC single point with density of states (12 atoms, 144 k-points, 1,152-point k-mesh for the density of states): 32 s on 16 vCPUs (AMD EPYC).", "Together these used 42 vCPU-minutes."]}}